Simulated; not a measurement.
{"formula": "La6RuIr2Cl3", "space_group": "C2/m", "property": "Mössbauer parameters", "of": {"nucleus": "99Ru"}, "method": {"name": "r²SCAN+rVV10", "program": "dft", "known_error": "In our tests its isomer shifts missed 11 measured ones by 0.06 mm/s on average, of a range of 1.9."}, "notes": ["The parameters are for atoms at rest. Velocities are for the γ ray of 89.4 keV. The coupling is eQVzz, for the excited level's tabulated quadrupole moment Q of +231 mb (Stone, IAEA, INDC(NDS)-0833, 2021).", "The isomer shift is against Ru metal, from the density at the nucleus by a straight line that is fitted to the measured shifts of 11 sites. Four of those are complex ions, which we calculated in salts of our own choice. We haven't compared this nucleus's calculated couplings with measured ones.", "Spin–orbit coupling is left out, which can move the gradients at and beside Ir. In our tests it moved some heavy elements' by next to nothing, and Bi's in Bi₂Se₃ by over half."], "structure": {"cell": {"a": 19.208, "b": 4.124, "c": 8.9, "beta": 109.39}, "sites": [["La", "4i", 0.1548, 0, 0.1034], ["La", "4i", 0.1757, 0, 0.5586], ["La", "4i", 0.4921, 0, 0.777], ["Ru", "2a", 0, 0, 0], ["Ir", "4i", 0.3332, 0, 0.6664], ["Cl", "2c", 0, 0, 0.5], ["Cl", "4i", 0.3344, 0, 0.1675]], "relaxed_in": "r²SCAN+rVV10", "starting_structure": "a calculated one from the Alexandria database"}, "values": {"sites": {"Ru": {"isomer_shift_mm_per_s": 0.53, "quadrupole_coupling_mm_per_s": -0.55, "Vzz_1e21_V_per_m2": -7.08, "asymmetry": 0.09, "Vzz_axis": "at 65° to its shortest bond (to La)"}}}, "ground_state": {"method": "r²SCAN+rVV10", "program": "dft", "energy_above_hull_meV_per_atom": 0, "magnetic_order": "none"}, "notes_on_the_results": {"notes": ["By Löwdin's projections, Ru's d orbitals hold 7.60 electrons, and dxy + dx²−y² − (dxz + dyz)/2 − dz² is −0.01, with z along the axis of Vzz. These counts move charge from anions to cations, so they compare only between sites with like neighbours, and to about 0.03 electron. A positive imbalance makes Vzz more positive, but uneven p orbitals, which aren't counted, often outweigh it."]}, "run_times": {"this_property": ["r²SCAN+rVV10 single point with electric field gradients, 2 runs (12 atoms): 11 s (288 k-points) and 34 s (648 k-points) on 16 vCPUs.", "r²SCAN+rVV10 single point (12 atoms, 288 k-points): 41 s on 16 vCPUs (Intel Xeon).", "Together these used 23 vCPU-minutes."]}}